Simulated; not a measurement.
{"formula": "BiMn2O5", "space_group": "Pbam", "property": "a calculation that gave no result", "of": "the elastic constants, and the bulk, shear and Young's moduli", "method": {"name": "small strains, starting from the crystal as relaxed in MS2", "program": "VASP 6.6.1", "in_general": "The cell is strained slightly along each independent direction, its atoms are relaxed, and the elastic constants are read from the stresses, in the ground state's own method and magnetic order. The moduli are Hill's means for a dense polycrystal at 0 K. They say how a perfect crystal gives at first, and nothing of when it yields or breaks. Our DFT code, VASP or ABINIT gives the forces and stresses, and our own scripts fit the constants to them. Outside our DFT code they also relax the atoms, and they correct VASP's stress for its cutoff."}, "notes": ["Its times may leave out other runs that it had begun."], "structure": {"cell": {"a": 7.499, "b": 8.551, "c": 5.717}, "sites": [["Bi", "4g", 0.1541, 0.3324, 0], ["Mn", "4e", 0, 0, 0.2596], ["Mn", "4h", 0.0954, 0.6483, 0.5], ["O", "4f", 0, 0.5, 0.2846], ["O", "4g", 0.1557, 0.0544, 0], ["O", "4h", 0.1473, 0.0718, 0.5], ["O", "8i", 0.1097, 0.7991, 0.2538]], "relaxed_in": "MS2", "starting_structure": "a measured one from the Crystallography Open Database"}, "notes_on_the_results": {"notes": ["It was stopped before it finished."]}, "run_times": {"this_calculation": ["The learned potential PET-OMat, finite-difference Hessian to precondition DFT's relaxation, 7 runs (64 atoms): 31 to 42 s each on 4 vCPUs (AMD EPYC), summing to 4.5 min.", "VASP, MS2 relaxation in a fixed cell, 6 runs (64 atoms, 30 k-points, spin-polarised): from 5.0 h (9 steps) to 9.2 h (13 steps) on 32 vCPUs (AMD EPYC), summing to 38 h.", "Together these used 1204 vCPU-hours."]}}